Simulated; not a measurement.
{"formula": "Ca4Ag2AuZn", "space_group": "R-3m", "property": "plasma frequency and Fermi velocity", "method": {"name": "r²SCAN", "program": "The DFT code and BoltzTraP2 26.3.1", "known_error": "In our tests on 28 metals, its plasma frequencies missed the measured ones by 13% in the median and were mostly too high, most of all in the magnets Fe and FeSn, at 1.7 and 2.6 times the measured."}, "notes": ["BoltzTraP2 interpolated the bands from 2128 irreducible k-points. The sums over the Fermi surface are at 300 K, without spin–orbit coupling. The plasma frequency is Drude's, unscreened. All electrons are taken to have one mean free path λ, which isn't calculated. Correlations that make electrons heavier are left out."], "structure": {"cell": {"a": 5.169, "c": 25.296}, "sites": [["Ca", "6c", 0, 0, 0.123], ["Ca", "6c", 0, 0, 0.3732], ["Ag", "6c", 0, 0, 0.2468], ["Au", "3a", 0, 0, 0], ["Zn", "3b", 0, 0, 0.5]], "relaxed_in": "r²SCAN", "starting_structure": "a calculated one from the Alexandria database"}, "values": {"plasma_frequency_eV": 5.3, "rms_fermi_velocity_1e5_m_per_s": 5.84, "resistivity_times_mean_free_path_1e-16_ohm_m2": 11.4, "lowest_plasma_frequency_eV": 5.13, "highest_plasma_frequency_eV": 5.38, "resistivity_times_mean_free_path_along_best_axis_1e-16_ohm_m2": 11.1, "resistivity_times_mean_free_path_along_worst_axis_1e-16_ohm_m2": 12.1}, "ground_state": {"method": "r²SCAN", "program": "dft", "energy_above_hull_meV_per_atom": 50, "magnetic_order": "none"}, "notes_on_the_results": {"notes": ["The plasma frequency is 5.38 eV in the ab plane and 5.13 along c, with a root mean square of 5.30. On their own k-mesh, these sums have 0.77 states per eV and atom at the Fermi level.", "The resistivity times λ is 11.1 × 10⁻¹⁶ Ω m² in the ab plane and 12.1 along c, with a harmonic mean of 11.4."]}, "run_times": {"this_property": ["r²SCAN single point with band energies (8 atoms, 256 k-points, bands at 48 k-points): 16 s on 4 vCPUs (Intel Xeon).", "r²SCAN single point with band energies, 9 runs (8 atoms, 256 k-points): from 11 s (bands at 290 k-points) to 27 s (bands at 1,064 k-points) on 16 vCPUs (Intel Xeon), summing to 2.8 min.", "BoltzTraP2, band interpolation and Boltzmann transport, 5 runs (8 atoms, 6 bands): from 6 s (48 irreducible k-points) to 31 s (2,128 irreducible k-points) on 4 vCPUs (AMD EPYC), summing to 71 s.", "Together these used 50 vCPU-minutes."]}}